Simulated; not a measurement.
{"formula": "BaAl2O4", "space_group": "P6_3", "property": "point defect", "of": {"defect": "O vacancy", "site": ["O", "6c", 0.1818, 0.6846, 0.7439]}, "method": {"name": "r²SCAN supercell at one k-point, searched from several starting structures in PBEsol, corrected for its size, and set against HSE06's band edges", "program": "VASP 6.6.1, with our DFT code for the band edges and the permittivity, and pydefect 0.10.1 for the correction", "known_error": "Seven anion vacancies' levels were 0.6 eV from measured ones on average; formation energies were 0.5 eV off for Schottky and Frenkel pairs, nearly all in halides, and a like calculation of neutral oxygen vacancies was 0.8 eV off."}, "notes": ["The remaining notes are on the crystal's structure and ground state.", "The gap in r²SCAN is typically 20 to 30% too narrow, by our tests."], "caution": "Some of these results are doubtful; see the notes after them.", "values": {"host_band_gap_eV": 5.8, "stable_charges": [2, 1, 0], "further_charges_may_be_stable": true, "transition_levels": [{"charges": "+2/+1", "above_valence_band_eV": 3.08, "below_conduction_band_eV": 2.73}, {"charges": "+1/0", "above_valence_band_eV": 3.38, "below_conduction_band_eV": 2.42}], "formation_energy_with_fermi_level_at_valence_band_top_eV": {"+2": -5.63, "+1": -2.55, "0": 0.83}, "formation_energy_with_fermi_level_in_mid_gap_eV": 0.17, "growth_for_these_energies": {"favours_the_defect": "most", "chemical_potentials_from_elements_at_0_K_eV": {"O": -5.6}, "in_equilibrium_with": ["solid BaAl₄ from the Materials Project", "solid Ba₂₁Al₄₀ from the Materials Project"]}, "opposite_growth": {"chemical_potentials_from_elements_at_0_K_eV": {"O": -1.1}, "in_equilibrium_with": ["O₂ gas at 1000 K and 1 bar"], "adds_to_formation_energy_eV": 4.5}, "unpaired_electrons": {"+2": 0, "+1": 1, "0": 0}, "capture_of_a_carrier": {"charge_before": 1, "captures": "hole", "zero_phonon_line_eV": 3.08, "relaxation_energy_eV": 1.88, "mean_phonon_energy_meV": 51, "huang_rhys_factor": 37.1, "classical_barrier_to_nonradiative_capture_eV": 0.19, "emission_peak_if_radiative_eV": 1.19, "emission_width_at_300_K_eV": 0.84}}, "structure": {"cell": {"a": 10.458, "c": 8.789}, "sites": [["Ba", "2a", 0, 0, 0], ["Ba", "6c", 0.0077, 0.5009, 0.0121], ["Al", "2b", "1/3", "2/3", 0.2018], ["Al", "2b", "1/3", "2/3", 0.8009], ["Al", "6c", 0.1539, 0.3281, 0.7048], ["Al", "6c", 0.1552, 0.3311, 0.3181], ["O", "2b", "1/3", "2/3", 1.0013], ["O", "6c", -0.0031, 0.8197, 0.7342], ["O", "6c", -0.0004, 0.3136, 0.8006], ["O", "6c", 0.1112, 0.3212, 0.5114], ["O", "6c", 0.1818, 0.6846, 0.7439], ["O", "6c", 0.1792, 0.5009, 0.2565]], "relaxed_in": "r²SCAN", "starting_structure": "a measured one from the Crystallography Open Database"}, "ground_state": {"method": "r²SCAN", "program": "our DFT code", "energy_above_hull_meV_per_atom": 0, "magnetic_order": "none"}, "notes_on_the_results": {"notes": ["Charges from +2 to 0 were calculated, in a supercell of 112 atoms whose images lie 10.5 Å apart. There, at one mean-value k-point, away from Γ, VASP relaxed about 18 defect structures with PBEsol, and then, with r²SCAN, the best at each charge that the defect held. A relaxation stops, often at its first step in the second functional, once it is predicted to gain under 4 meV more in the first or 8 meV in the second, and that gain is counted. One that runs out of steps may have up to 50 meV left. The size correction (after Kumagai and Oba) uses a static permittivity of 10.6 to 10.8 by axis. Of the two sites on which it settled, it is on the one that is lowest at a charge of +2, by 0.32 eV in PBEsol. Its other charges were started only there, and on another site its levels may differ. Of the six sites that O has, only three were calculated.", "Aligned by the mean electrostatic potential, HSE06's valence-band top lies 0.81 eV below r²SCAN's, and its conduction-band bottom 0.26 eV above r²SCAN's, whose gap is 4.74 eV with the supercell's settings. Unless it is said below, a deep level stays put while those edges move, so its depth changes by that edge's shift.", "At a charge of +2, one O atom nearby moves 2.5 Å, into the empty site (so that the vacancy is then on that atom's site), and then has 2 Al at 1.69 to 1.78 Å. At a charge of +1, with one unpaired electron and 89% of the atoms' spin on two Al and six O, one O atom nearby moves 2.6 Å, into the empty site (so that the vacancy is then on that atom's site), and then has 2 Al at 1.71 to 1.76 Å. At a charge of 0, one O atom nearby moves 2.8 Å, into the empty site (so that the vacancy is then on that atom's site), and then has 2 Al at 1.74 to 1.77 Å.", "At a charge of +1 the defect can capture a hole from the valence-band top, which frees 3.08 eV. The atoms then move, and give 1.88 eV to phonons, so the emission peaks at 1.19 eV. Of that relaxation, 0.25 eV is the correction for the cell's size, mostly for the ions' polarisation beyond it. The motion and its forces are only those within the cell. By the forces that set off that motion, the phonons' mean energy is 51 meV, and so the Huang–Rhys factor is 37. That makes the band 0.73 eV wide at half its height in the cold, and 0.84 eV at 300 K. The two states' parabolas cross 0.19 eV up, which is the classical barrier to capture without light. Any error in HSE06's gap passes into these energies. Stiff modes rule the phonons' mean energy, so the Huang–Rhys factor is a lower bound. The hole is taken from its band's edge, though by this method it first traps itself in this crystal, by 0.84 eV, which would lower the zero-phonon line by as much. In our tests in GaN, this method's emission peaks were 0.15 to 0.9 eV too low.", "It didn't settle on every site, so a lower one may have been missed. No run was made at a negative charge, since the search stops where PBEsol shows no level of the defect's own for more electrons, so such a state isn't ruled out.", "Where this defect's charge is +2, an atom has left its site, or a carrier lies some way off, so the defect has no clear centre. The size correction's point charge is then put at whichever of several places, among the defect's parts, makes the correction largest. One point charge describes so extended a defect only roughly, so that energy and its levels are less sure.", "O₂ is taken as no richer than at 1000 K and 1 bar, and all else is at 0 K. With the Fermi level less than 2.81 eV above the valence-band top its energy is below zero, so it would form until it had pushed the Fermi level back.", "At a charge of +2, +1 and 0 the vacancy has moved from the site that is named to a neighbouring one, which may be of another kind. Only the nearest neighbours are listed, so longer bonds may be left out. HSE06 often makes so wide a gap too narrow, by a few tenths of an eV or, in the widest, by over 2 eV, so levels may lie further from one edge or both than is given, and one just inside the true gap may be missed. The edges' error also passes into the formation energies of charged states, and of those with a shallow or localised carrier.", "At +2 the search also started with the cation that has lost its O bonded to another anion nearby. The sites were compared without such starts, which only the reported one had. Where that left a charge with several likely forms, r²SCAN relaxed each, and chose among them. A lower form that none of the starts leads to isn't ruled out."]}, "run_times": {"this_property": ["Our DFT code, r²SCAN single point (56 atoms, 3×3×3 k-mesh): 14 s on 16 vCPUs (AMD EPYC).", "Our DFT code, HSE06 single point with band energies (56 atoms, 12 k-points, bands at 1 k-point): 3.6 min on 32 vCPUs (AMD EPYC).", "Our DFT code, r²SCAN single point with band energies (56 atoms, 36 k-points, bands at 4 k-points): 24 s on 16 vCPUs (AMD EPYC).", "Our DFT code, r²SCAN DFPT Γ-point phonons, permittivity and Born charges with their ground state (56 atoms, 3×3×3 k-mesh, further k-points of its own for the field's response): 6.1 min on 16 vCPUs (AMD EPYC).", "pydefect, finite-size charge corrections, 19 runs: 2 to 6 s each on 4 vCPUs, summing to 61 s.", "Its runs, timed or not, include those on the perfect crystal, and any on an element, but not those behind its hull of competing phases."]}}